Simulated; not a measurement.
{"fragment": "Hf(CH3O)(CH3)", "formula": "HfC2H6O", "face": "HfN(100)", "about": "Part of a network of reactions for the thermal atomic layer deposition of HfN on itself. The slab was cut from the crystal at rev-vdW-DF2's lattice (a = 4.529 Å), and is 6.9 Å thick, with its lowest 50% of atoms held and Hf and N outermost. In rev-vdW-DF2 it had the lowest surface energy of 6 endings with the film's own formula, of 6 low-index faces that aren't polar, each in its smallest cell. In rev-vdW-DF2's tests of this slab with Cl, CO and an adatom, a finer k-mesh than the energies' moved an energy of adsorption by up to 0.02 eV (1.1%), a wider cell (where the site was the same) by 0.01 eV (0.6%), and more held layers by 0.07 eV (3.0%), where the percentages are of those energies' mean size. Its low work function can bring the program's warning of density in the vacuum, but 7.5 Å more vacuum moved the energies of NH₃, NH₂ and Br by at most 0.001 eV (0.1% of their binding). Vibrations are taken on a rigid slab, so by the reduced mass the stretch of a bond to one of its N, other than H's, can be a quarter or more too low.", "method": "Plane-wave PAW DFT. rev-vdW-DF2 made the structures and vibrations, from starts that learned potentials proposed, and r²SCAN+rVV10, optB88-vdW and RPBE are single points on those structures. optB88-vdW is close kin to rev-vdW-DF2, so their agreement shows little, and RPBE has no dispersion, so it binds large fragments too weakly. A star marks what is adsorbed. Each fragment is alone in its cell on a clean face, where a film that grows is crowded and rough. Energies are electronic, with no zero-point energy unless they say so. The slab is Hf40N40, with its lowest 40 atoms held, in a cell of 1.03 nm² by 25 Å, with a dipole correction. Its k-mesh is 2×2 shifted for structures and 3×3 for energies, which are extrapolated from a Gaussian smearing of 0.2 eV. Each energy had a search for lower electronic states. rev-vdW-DF2's also tested for a magnet, and the other methods have spin only where it found one. Free molecules and solids were relaxed in rev-vdW-DF2 too, in cells and meshes of their own, and each method has one cutoff for them and the slab. Atoms count as bonded within 1.22 times the sum of their covalent radii plus 0.1 Å, and hollows of different stacking aren't told apart. Wavenumbers are with the slab held still, so by the reduced mass the stretch of a bond to one of its atoms is too low, by up to about half where that atom is much the lighter.", "search": "The learned potential PET-MAD relaxed 112 starts, which were made by docking it at random sites. It then tried 64 changes to the lowest. Another learned potential relaxed 144 more starts. DFT relaxed 3 of the proposed structures.", "known_errors": ["Against 9 binding energies of H, O and small molecules on Ru, Rh and Ir, derived from measurements, the mean absolute error was 0.33 eV (29% of the mean size) in rev-vdW-DF2, 0.49 (43%) in r²SCAN+rVV10, 0.33 (29%) in optB88-vdW and 0.29 (25%) in RPBE. In rev-vdW-DF2, all of them were too strong. RPBE's error is mostly that of NH₃ and two alkanes, which it binds too weakly or not at all. In rev-vdW-DF2, 7 differences between them of over 0.2 eV (0.61 on average) were 25% off, and 100% had the right sign. So rev-vdW-DF2 missed our pass mark (0.2 eV and 25%, with differences under 50% off and 85% right in sign). Trends between faces are barely tested. No measured case had a halogen, a precursor or a large ligand, or was on Mo or a compound.", "In all 26 whole reactions that were checked against tabulated enthalpies (of metal halides, carbonyls and RuO₄), all four methods put the way from the gaseous precursor to the film too far uphill, by a mean 1.6 to 1.9 eV a molecule (47% to 57% of the mean size). Their spread doesn't show this error, and how it's shared among the steps is unknown.", "A random 75 early fragments were searched again, about three times as hard and from another seed. In rev-vdW-DF2 that found a state over 0.1 eV lower (3% of a mean formation energy) in 6 of them, by at most 0.8 eV. The larger ones among them had had about 50 to 65 starts on PET-MAD, where later ones have 112."], "formation_energy_eV": {"reaction": "Hf(solid) + 2 CH4(g) + H2O(g) → Hf(CH3O)(CH3)* + 2 H2(g)", "rev-vdW-DF2": -0.33, "r²SCAN+rVV10": -0.51, "optB88-vdW": -0.6, "RPBE": 0.99, "range": "1.59 eV, 262% of their mean size (0.27 eV without RPBE)", "signs": "differ, but only by RPBE's"}, "in_rev-vdW-DF2": {"bonded": "Hf to 4 Hf and 1 N; C to 1 Hf; O to 1 Hf", "bonds_to_the_slab_Å": {"Hf1–N(s)": [2.05], "Hf1–Hf(s)": [3.09, 3.1, 3.11, 3.14], "C2–Hf(s)": [2.53], "O10–Hf(s)": [2.25]}, "own_bonds_Å": {"Hf1–C2": 2.25, "Hf1–O10": 2.07, "C6–O10": 1.42}, "bader_charge_e": -0.28, "bader_charges_e": {"Hf1": 1.16, "C2": -0.64, "C6": 0.51, "O10": -1.25}, "work_function_eV": {"clean": 2.87, "with_it": 2.7}, "d_band_centre_of_the_bonded_atoms_when_clean_eV": 1.44, "largest_move_of_a_slab_atom_Å": 0.13, "wavenumbers_cm-1": "53 69 84 122 131 145 157 203 220 259 280 305 385 457 479 1043 1105 1126 1144 1368 1375 1415 1432 1435 2720 2785 2874 2939 2968 2995", "structure_Å": "Hf1 0.00 0.00 2.01; C2 1.96 -1.00 2.50; H3 2.94 -1.50 2.46; H4 1.31 -1.68 3.12; H5 2.12 -0.06 3.09; C6 -2.97 0.93 3.10; H7 -3.70 0.12 2.90; H8 -3.49 1.90 2.98; H9 -2.62 0.84 4.14; O10 -1.88 0.84 2.19; Hf(s) 1.04 2.07 -0.06; Hf(s) 2.07 -1.06 -0.03; Hf(s) -2.08 1.03 -0.04; Hf(s) -1.05 -2.11 -0.06; N(s) -0.02 -0.01 -0.04"}, "run_times": ["a search for a fragment's poses with the learned potential PET-MAD (90 atoms): 472 s on 16 vCPUs (AMD EPYC).", "relaxations with a learned potential, and not DFT (90 atoms): 27 s on one shared H100.", "rev-vdW-DF2 relaxation of a slab, 4 runs (80 to 90 atoms): 41 to 424 s each on 16 vCPUs (AMD EPYC).", "rev-vdW-DF2 single point on a slab, with a search for lower electronic states, 3 runs (80 to 90 atoms): 50 to 641 s each on 16 vCPUs (AMD EPYC, Intel Xeon).", "r²SCAN+rVV10 single point on a slab, with a search for lower electronic states, 2 runs (80 to 90 atoms): 185 to 373 s each on 16 vCPUs (AMD EPYC, Intel Xeon).", "optB88-vdW single point on a slab, with a search for lower electronic states, 2 runs (80 to 90 atoms): 68 to 114 s each on 16 vCPUs (AMD EPYC, Intel Xeon).", "RPBE single point on a slab, with a search for lower electronic states, 2 runs (80 to 90 atoms): 60 to 88 s each on 16 vCPUs (AMD EPYC, Intel Xeon).", "rev-vdW-DF2 force constants of an adsorbate by finite differences in the DFT code, 2 runs (90 atoms): 722 to 791 s each on 16 vCPUs (Intel Xeon)."]}